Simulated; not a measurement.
{"formula": "BaSr2WN4", "space_group": "Pmn2_1", "property": "effective masses", "method": {"name": "r²SCAN without spin–orbit coupling or phonons, as the bare bands' conductivity masses, averaged over each edge's carriers at 300 K", "program": "The DFT code and BoltzTraP2 26.3.1", "known_error": "In our tests against HSE06 with spin–orbit coupling, r²SCAN's mean masses were 8% off for the electrons of 12 semiconductors and 13% off for the holes of nine, which were mostly too light."}, "notes": ["A carrier's mass is the harmonic mean over directions.", "The distance to the next band is the least at one k-point, among the states within 0.1 eV of the edge.", "Coordinates of k are in the reciprocal axes of the conventional cell.", "The remaining notes are on the crystal's structure and ground state.", "The gap in r²SCAN is typically 20 to 30% too narrow, by our tests."], "structure": {"cell": {"a": 8.154, "b": 6.756, "c": 5.914}, "sites": [["Ba", "2a", 0, 0.1471, 0], ["Sr", "4b", 0.244, 0.3247, 0.493], ["W", "2a", 0, 0.8125, 0.469], ["N", "2a", 0, 0.0871, 0.5277], ["N", "2a", 0, 0.794, 0.155], ["N", "4b", 0.1941, 0.6885, 0.5704]], "relaxed_in": "r²SCAN", "starting_structure": "a calculated one from the Alexandria database"}, "values": {"electron_mass_mₑ": 0.86, "electron_masses_by_direction_mₑ": {"along c": 0.67, "along a": 0.8, "along b": 1.3}, "electron_density_of_states_mass_mₑ": 0.9, "effective_density_of_conduction_states_at_300_K_per_cm3": 2.1e+19, "conduction_bottom_at": "Γ", "distance_to_the_next_conduction_band_eV": 0.25, "hole_mass_mₑ": 2.4, "hole_masses_by_direction_mₑ": {"along a": 1.1, "along c": 4.0, "along b": 11}, "hole_density_of_states_mass_mₑ": 3.5, "effective_density_of_valence_states_at_300_K_per_cm3": 1.6e+20, "valence_top_at": "zone-boundary point k = (0, 0.5, 0)", "distance_to_the_next_valence_band_eV": 0.01}, "ground_state": {"method": "r²SCAN", "program": "dft", "energy_above_hull_meV_per_atom": 82, "magnetic_order": "none"}, "notes_on_the_results": {"notes": ["The remaining notes are on the crystal's structure and ground state.", "The crystal lies 82 meV per atom above another structure of this formula, one built by analogy with a form of BaCa₂WN₄, in space group Pbca."]}, "run_times": {"this_property": ["r²SCAN single point with band energies, 5 runs (16 atoms, 36 k-points): from 10 s (bands at 39 k-points) to 29 s (bands at 320 k-points) on 16 vCPUs (AMD EPYC), summing to 99 s.", "BoltzTraP2, band interpolation and Boltzmann transport (16 atoms, 8 bands, 447 irreducible k-points): 4 s on 4 vCPUs (AMD EPYC).", "Together these used 27 vCPU-minutes."]}}